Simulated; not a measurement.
{"formula": "GaSe2", "space_group": "Pm", "property": "one free layer's structure and bands, and the energy to peel it off the crystal", "method": {"name": "r²SCAN+rVV10, with HSE06 for the gap that is marked so", "program": "dft", "known_error": "In our tests its exfoliation energies lay within the wide scatter of measurements for three crystals and 35% under the one measurement for a fourth, the gaps of 11 monolayers were on average a fifth narrower than tunnelling spectra give on a substrate (which itself narrows them), and the ionisation energies of three dichalcogenides were within 0.15 eV of the usual values on a substrate, so that with the narrow gaps their affinities came out 0.4 to 0.6 eV too large, while wide-gap BN's ionisation energy was 1.5 eV too small. Those tests were all without HSE06."}, "notes": ["X lies along the layer's a, and Y along its b.", "The layer is polar, so its ionisation energies and affinities are for its lower face and then its upper one, by the heights in its structure.", "The layer's values leave out spin–orbit coupling.", "The shortest contact between the crystal's layers is Se–Se.", "The layer was relaxed with about 14 Å of vacuum between its images, keeping its symmetry, and wasn't tested for distortions or unstable vibrations. Its cell is converged to about 0.3% by its stress, with any steps made between relaxations in fixed cells.", "The space group and the ground state are the bulk crystal's, as are the sizes of the errors in the later notes, though their warnings about the method hold for the layer too."], "caution": "Some of these results are doubtful; see the notes after them.", "values": {"exfoliation_energy_meV_per_Å2": 21.0, "exfoliation_energy_meV_per_atom": 92, "layer_band_gap_eV": 0.69, "layer_gap_is_direct": null, "layer_least_direct_gap_eV": 0.73, "layer_least_direct_gap_at": "a point 0.3 of the way from Γ to Y", "layer_band_gap_hse06_eV": 1.21, "layer_ionisation_energy_eV": [4.61, 4.64], "layer_electron_affinity_eV": [3.92, 3.95], "layer_step_in_vacuum_level_eV": 0.03, "layer_magnetic_order": "none", "layer_thickness_between_outermost_nuclei_Å": 3.27, "layer_strain_when_freed_percent": {"least": 0.1, "greatest": 1.1}, "layer_spacing_in_the_crystal_Å": 5.72, "shortest_contact_between_layers_Å": 3.21}, "structure": {"free_layer": {"layer_group_in_its_standard_setting": "pm11", "cell": {"a": 3.728, "b": 7.157, "gamma": 90.0}, "columns": ["element", "x", "y", "height_Å"], "atoms": [["Ga", 0.5, 0.6977, -0.714], ["Ga", 0.0, 0.9969, 0.691], ["Se", 0.0, 0.8818, -1.633], ["Se", 0.5, 0.3795, -1.336], ["Se", 0.5, 0.2427, 0.786], ["Se", 0.5, 0.7827, 1.633]], "relaxed_in": "r²SCAN+rVV10"}, "bulk_crystal": {"cell": {"a": 5.867, "b": 3.723, "c": 7.082, "beta": 102.98}, "sites": [["Ga", "1a", 0, 0, 0], ["Ga", "1b", 0.2765, 0.5, 0.7404], ["Se", "1a", 0.2922, 0, 0.4964], ["Se", "1a", 0.4132, 0, 0.9957], ["Se", "1a", 0.9043, 0, 0.3063], ["Se", "1b", 0.8606, 0.5, 0.7764]], "relaxed_in": "r²SCAN+rVV10", "starting_structure": "a calculated one from the Alexandria database"}}, "ground_state": {"method": "r²SCAN+rVV10", "program": "dft", "energy_above_hull_meV_per_atom": 105, "magnetic_order": "none"}, "notes_on_the_results": {"notes": ["The layer's gap comes out indirect, with its valence top at Y and its conduction bottom at a point 0.3 of the way from Γ to Y, but by under 0.1 eV, too little for the method to settle.", "In HSE06, by the DFT code, at the same positions and without spin–orbit coupling or a dipole correction, the layer's gap is 1.21 eV, direct or nearly so. The crystal's gap in HSE06 is 0.80 eV.", "The remaining notes are on the crystal's structure and ground state.", "The crystal's relaxation began in space group P1 with 6 atoms in the primitive cell, and ended within 0.03 Å of the higher symmetry of space group Pm.", "In r²SCAN+rVV10, a gap as narrow as this crystal's is often half the real one, or less."]}, "run_times": {"this_property": ["r²SCAN+rVV10 single point, 12 runs (6 atoms, 315 k-points): 9 to 12 s each on 16 vCPUs (AMD EPYC), summing to 2.1 min.", "r²SCAN+rVV10 single point, 2 runs (6 atoms, 45 k-points, cell with vacuum): 16 to 20 s each on 4 vCPUs (AMD EPYC).", "r²SCAN+rVV10 relaxation in a fixed cell, 4 runs (6 atoms, 45 k-points, cell with vacuum): from 10 s (5 steps) to 13 s (7 steps) on 16 vCPUs, summing to 45 s.", "r²SCAN+rVV10 single point with band energies (6 atoms, 45 k-points, bands at 98 k-points, cell with vacuum): 10 s on 16 vCPUs (AMD EPYC).", "r²SCAN+rVV10 single point with band energies (6 atoms, 45 k-points, bands at 21 k-points, cell with vacuum): 22 s on 4 vCPUs (AMD EPYC).", "HSE06 single point with band energies (6 atoms, 32 k-points, bands at 5 k-points, cell with vacuum): 18 s on 32 vCPUs (AMD EPYC).", "HSE06 single point with band energies (6 atoms, 105 k-points, bands at 7 k-points): 25 s on 16 vCPUs (AMD EPYC).", "Together these used 68 vCPU-minutes."]}}